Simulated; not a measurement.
{"series": "Pt_ad in monolayer WSe₂", "what_changes": "the biaxial strain", "about": "These values are gathered from the members' own records, and the series may have further members that aren't given here. A pair of members is compared in the methods that have both. The methods disagree on it if two put it in opposite orders, each by more than any stated margin, and it's otherwise too close to tell if one is within that margin. Signs are counted likewise. A percentage is null where the mean size is within the margin. Agreement between methods doesn't show that they're right.", "quantities": [{"quantity": "the neutral defect's formation energy, with every element from its own phase, in eV", "methods_and_checks": ["Plane-wave DFT, of single defects or pairs in free-standing monolayers, in cells of 72 to 252 sites at Γ, with no spin–orbit coupling. Each charge's lowest shape and spin was searched for, and charged cells are corrected to a lone defect. HSE06, r²SCAN+rVV10 and rev-vdW-DF2 are relaxed on their own lattices. The screened hybrid, whose exact exchange follows the sheet's screening, is a single point on HSE06's structure. X_Y is X on a site of Y, v a vacancy, ad an adatom and i an interstitial. The levels missed their lab check, by about 15% of the gap against 12 that were measured on substrates, and ordered those no better than chance. HSE06's type of doping was right in 24 of 26 cases. No formation energy was checked against a measurement."], "members": [{"member": "-2%", "note": "Its reservoir is a metal that HSE06 suits poorly.", "HSE06": 3.11, "r²SCAN+rVV10": 3.61, "rev-vdW-DF2": 3.4}, {"member": "0%", "note": "Its reservoir is a metal that HSE06 suits poorly.", "HSE06": 2.92, "r²SCAN+rVV10": 3.42, "rev-vdW-DF2": 3.21}, {"member": "+2%", "note": "Its reservoir is a metal that HSE06 suits poorly.", "HSE06": 2.74, "r²SCAN+rVV10": 3.23, "rev-vdW-DF2": 3.03}, {"member": "+4%", "note": "Its reservoir is a metal that HSE06 suits poorly. At the charge 0 the same atoms were 0.2 eV lower as another defect, in r²SCAN+rVV10, which isn't counted.", "HSE06": 2.57, "r²SCAN+rVV10": 3.06, "rev-vdW-DF2": 2.87}], "agreement": {"margin": 0.1, "all methods": {"on_each_member's_sign": {"agree": 4, "disagree": 0}, "on_each_pair's_order": {"agree": 6, "disagree": 0}}, "r²SCAN+rVV10 against HSE06": {"on_each_member's_sign": {"agree": 4, "disagree": 0}, "on_each_pair's_order": {"agree": 6, "disagree": 0}, "mean_difference": 0.495, "mean_absolute_difference_as_percent_of_the_mean_size": 17.5, "mean_absolute_difference_in_changes_between_members_as_percent_of_their_mean_size": 2.2}, "rev-vdW-DF2 against HSE06": {"on_each_member's_sign": {"agree": 4, "disagree": 0}, "on_each_pair's_order": {"agree": 6, "disagree": 0}, "mean_difference": 0.292, "mean_absolute_difference_as_percent_of_the_mean_size": 10.3, "mean_absolute_difference_in_changes_between_members_as_percent_of_their_mean_size": 1.7}}}, {"quantity": "the (+1/0) level, in eV above the middle of each method's own gap", "methods_and_checks": ["Plane-wave DFT, of single defects or pairs in free-standing monolayers, in cells of 72 to 252 sites at Γ, with no spin–orbit coupling. Each charge's lowest shape and spin was searched for, and charged cells are corrected to a lone defect. HSE06, r²SCAN+rVV10 and rev-vdW-DF2 are relaxed on their own lattices. The screened hybrid, whose exact exchange follows the sheet's screening, is a single point on HSE06's structure. X_Y is X on a site of Y, v a vacancy, ad an adatom and i an interstitial. The levels missed their lab check, by about 15% of the gap against 12 that were measured on substrates, and ordered those no better than chance. HSE06's type of doping was right in 24 of 26 cases. No formation energy was checked against a measurement."], "members": [{"member": "-2%", "note": "HSE06's gap is 2.15 eV. The defect overlaps its images, so this value depends on the cell's size. In r²SCAN+rVV10 it moves by -0.12 eV from Γ to the zone's boundary.", "HSE06": -1.32, "screened hybrid": -1.27, "r²SCAN+rVV10": -1.17}, {"member": "0%", "note": "HSE06's gap is 2.08 eV. At the charge +1, r²SCAN+rVV10 has another shape or spin than HSE06, and rev-vdW-DF2 starts from that. At the charge +1 the carrier is lower when spread over the cell in r²SCAN+rVV10, where a higher state that holds it is counted.", "HSE06": -1.3, "screened hybrid": -1.24, "r²SCAN+rVV10": -1.54, "rev-vdW-DF2": -1.5}, {"member": "+2%", "note": "HSE06's gap is 1.79 eV.", "HSE06": -1.08, "screened hybrid": -1.06, "r²SCAN+rVV10": -0.99}, {"member": "+4%", "note": "HSE06's gap is 1.49 eV. At the charge 0 the same atoms were 0.2 eV lower as another defect, in r²SCAN+rVV10, which isn't counted.", "HSE06": -0.85, "screened hybrid": -0.83, "r²SCAN+rVV10": -0.77, "rev-vdW-DF2": -0.78}], "agreement": {"margin": 0.1, "all methods": {"on_each_member's_sign": {"agree": 4, "disagree": 0}, "on_each_pair's_order": {"agree": 5, "disagree": 0, "too_close_to_tell": 1}}, "screened hybrid against HSE06": {"on_each_member's_sign": {"agree": 4, "disagree": 0}, "on_each_pair's_order": {"agree": 5, "disagree": 0, "too_close_to_tell": 1}, "mean_difference": 0.0375, "mean_absolute_difference_as_percent_of_the_mean_size": 3.3, "mean_absolute_difference_in_changes_between_members_as_percent_of_their_mean_size": 9.2}, "r²SCAN+rVV10 against HSE06": {"on_each_member's_sign": {"agree": 4, "disagree": 0}, "on_each_pair's_order": {"agree": 5, "disagree": 0, "too_close_to_tell": 1}, "mean_difference": 0.02, "mean_absolute_difference_as_percent_of_the_mean_size": 12.3, "mean_absolute_difference_in_changes_between_members_as_percent_of_their_mean_size": 72.4}, "rev-vdW-DF2 against HSE06": {"on_each_member's_sign": {"agree": 2, "disagree": 0}, "on_each_pair's_order": {"agree": 1, "disagree": 0}, "mean_difference": -0.065, "mean_absolute_difference_as_percent_of_the_mean_size": 12.6, "mean_absolute_difference_in_changes_between_members_as_percent_of_their_mean_size": 60.0}}}, {"quantity": "the (0/-1) level, in eV above the middle of each method's own gap", "methods_and_checks": ["Plane-wave DFT, of single defects or pairs in free-standing monolayers, in cells of 72 to 252 sites at Γ, with no spin–orbit coupling. Each charge's lowest shape and spin was searched for, and charged cells are corrected to a lone defect. HSE06, r²SCAN+rVV10 and rev-vdW-DF2 are relaxed on their own lattices. The screened hybrid, whose exact exchange follows the sheet's screening, is a single point on HSE06's structure. X_Y is X on a site of Y, v a vacancy, ad an adatom and i an interstitial. The levels missed their lab check, by about 15% of the gap against 12 that were measured on substrates, and ordered those no better than chance. HSE06's type of doping was right in 24 of 26 cases. No formation energy was checked against a measurement."], "members": [{"member": "-2%", "note": "HSE06's gap is 2.15 eV.", "HSE06": 1.08, "screened hybrid": 0.95, "r²SCAN+rVV10": 0.89, "rev-vdW-DF2": 0.82}, {"member": "0%", "note": "HSE06's gap is 2.08 eV.", "HSE06": 1.21, "screened hybrid": 1.08, "r²SCAN+rVV10": 1.01, "rev-vdW-DF2": 0.9}, {"member": "+2%", "note": "No such level was found in or near the gap."}, {"member": "+4%", "note": "No such level was found in or near the gap."}], "agreement": {"margin": 0.1, "all methods": {"on_each_member's_sign": {"agree": 2, "disagree": 0}, "on_each_pair's_order": {"agree": 0, "disagree": 0, "too_close_to_tell": 1}}, "screened hybrid against HSE06": {"on_each_member's_sign": {"agree": 2, "disagree": 0}, "on_each_pair's_order": {"agree": 1, "disagree": 0}, "mean_difference": -0.13, "mean_absolute_difference_as_percent_of_the_mean_size": 11.4, "mean_absolute_difference_in_changes_between_members_as_percent_of_their_mean_size": 0.0}, "r²SCAN+rVV10 against HSE06": {"on_each_member's_sign": {"agree": 2, "disagree": 0}, "on_each_pair's_order": {"agree": 1, "disagree": 0}, "mean_difference": -0.195, "mean_absolute_difference_as_percent_of_the_mean_size": 17.0, "mean_absolute_difference_in_changes_between_members_as_percent_of_their_mean_size": 7.7}, "rev-vdW-DF2 against HSE06": {"on_each_member's_sign": {"agree": 2, "disagree": 0}, "on_each_pair's_order": {"agree": 0, "disagree": 0, "too_close_to_tell": 1}, "mean_difference": -0.285, "mean_absolute_difference_as_percent_of_the_mean_size": 24.9, "mean_absolute_difference_in_changes_between_members_as_percent_of_their_mean_size": 38.5}}}]}